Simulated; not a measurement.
{"formula": "Rb2NaDyCl6", "space_group": "Fm-3m", "property": "relaxed structure and formation energy", "method": {"name": "r²SCAN+rVV10", "program": "our DFT code"}, "notes": ["A learned potential took the relaxation's first steps, and DFT finished it. No distortion of lower symmetry was looked for, except any that an order of spins or orbitals brings, so the crystal may be unstable against one.", "The hull is built from a list of measured and predicted phases of these elements, in the same method. Most of those were relaxed by a learned potential and then loosely by DFT, which in a few left the potential's cell as it was.", "The formation energy is relative to bcc Rb, bcc Na, hcp Dy (taken without spin, though weak 5d moments would lower that metal by about 20 meV per atom in r²SCAN with 4f frozen) and Cl₂ molecules.", "The relaxed crystal is itself among the listed phases, one from the Materials Project.", "Dy is calculated as trivalent, with its 4f electrons held in the core, so their moment and levels are left out. Its PAW file is pslibrary's, regenerated with an added f projector that was set by agreement with VASP.", "Holding 4f in the core leaves false steps in formation energy from one lanthanide to the next. The energy above the hull mostly cancels these steps. A frozen 4f shell overstates the lanthanides' contraction. In our r²SCAN tests against measured cells, insulators' volumes were typically 2% too large with Pr or Nd and 1 to 2% too small with Dy to Tm, against 0.5% too large with Y, La or Lu.", "The gap in r²SCAN+rVV10 is usually too narrow, but the 4f levels that are left out, above all Pr's and Tb's, can really lie inside a wide gap, and make the real one narrower still."], "values": {"formation_energy_eV_per_atom": -2.48, "energy_above_hull_meV_per_atom": 15, "band_gap_eV": 5.75, "gap_is_direct": true, "least_direct_gap_eV": 5.75, "density_g_per_cm3": 3.24, "volume_Å3_per_atom": 29.21, "magnetic_order_without_4f_moments": "none", "dimensions_of_bonding": 3, "is_polar": false, "nearest_neighbours_Å": {"Dy–Cl": 2.6, "Na–Cl": 2.66, "Rb–Cl": 3.72}, "neighbours": {"Rb": "12 Cl at 3.72 Å [RbCl₁₂ cuboctahedron]", "Na": "6 Cl at 2.66 Å [NaCl₆ octahedron]", "Dy": "6 Cl at 2.60 Å [DyCl₆ octahedron]", "Cl": "1 Dy at 2.60 Å, 1 Na at 2.66 Å and 4 Rb at 3.72 Å"}, "lowest_mixture_of_other_formulas": [{"formula": "Rb3DyCl6", "space_group": "C2/c", "share_of_atoms": 0.6, "formation_energy_eV_per_atom": -2.526, "structure_is_from": "the Materials Project"}, {"formula": "NaCl", "space_group": "Fm-3m", "share_of_atoms": 0.2, "formation_energy_eV_per_atom": -2.147, "structure_is_from": "the Materials Project"}, {"formula": "RbDy2Cl7", "space_group": "Pnma", "share_of_atoms": 0.2, "formation_energy_eV_per_atom": -2.68, "structure_is_from": "the Materials Project"}], "energy_above_that_mixture_meV_per_atom": 1}, "structure": {"cell": {"a": 10.533}, "sites": [["Rb", "8c", 0.25, 0.25, 0.25], ["Na", "4a", 0, 0, 0], ["Dy", "4b", 0.5, 0.5, 0.5], ["Cl", "24e", 0.2528, 0, 0]], "relaxed_in": "r²SCAN+rVV10", "before_relaxation": {"source": "a calculated one from the Materials Project", "space_group": "Fm-3m", "cell": {"a": 10.611}, "sites": [["Rb", "8c", 0.25, 0.25, 0.25], ["Na", "4a", 0, 0, 0], ["Dy", "4b", 0.5, 0.5, 0.5], ["Cl", "24e", 0.2537, 0, 0]]}}, "notes_on_the_results": {"notes": ["Through its 6 Cl, Na shares corners with 6 Dy. Through its 6 Cl, Dy shares corners with 6 Na. That count leaves out Rb.", "The crystal lies 15 meV per atom above another structure of this formula, one from Alexandria in space group P2_1/c. That structure has a formation energy of −2.494 eV per atom and 28.8 Å³ per atom, and is listed with 20 atoms in its primitive cell. On its own mesh of k-points, that structure's gap is 5.9 eV in r²SCAN+rVV10.", "No moments survive from a start with parallel spins.", "The band gap is direct, at Γ."], "on_the_method": {"known_error": "On compounds with a large volume per atom in our tests, it missed measured formation enthalpies by 0.06 eV per atom and volumes by 1.7% on average. Its competing phases and elements may have used any of our builds. Put on one zero, their energies agreed within 0.13 meV per atom in nine of ten, but about one magnetic run in fifty ended in another state."}}, "run_times": {"relaxation_and_ground_state": ["The learned potential PET-OMat, first guess at the structure, which DFT may not use (10 atoms): 12 s on 4 vCPUs (AMD EPYC).", "Our DFT code, r²SCAN+rVV10 single point, 2 runs (10 atoms): 9 s (5×5×5 k-mesh) and 11 s (3×3×3 k-mesh, spin-polarised) on 4 vCPUs (Intel Xeon).", "Our DFT code, r²SCAN+rVV10 relaxation (10 atoms, 3×3×3 k-mesh, 5 steps): 14 s on 4 vCPUs (Intel Xeon).", "Our DFT code, r²SCAN+rVV10 single point with band energies, 2 runs (10 atoms, 3×3×3 k-mesh): 8 s (bands at 2 k-points) and 10 s (bands at 20 k-points) on 4 vCPUs (Intel Xeon).", "Together these used 4.3 vCPU-minutes."]}}